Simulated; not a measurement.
{"formula": "MgCo2P", "space_group": "Pnma", "property": "relaxed structure and formation energy", "method": {"name": "r²SCAN", "program": "dft", "known_error": "On magnetic metals in our tests, it missed measured formation enthalpies by 0.08 eV per atom and volumes by 2% on average. Its competing phases and elements may have used any of our builds. Put on one zero, their energies agreed within 0.13 meV per atom in nine of ten, but about one magnetic run in fifty ended in another state."}, "notes": ["A learned potential took the relaxation's first steps, and DFT finished it. No distortion of lower symmetry was looked for, except any that an order of spins or orbitals brings, so the crystal may be unstable against one.", "The hull is built from a list of measured and predicted phases of these elements, in the same method. Most of those were relaxed by a learned potential and then loosely by DFT, which in a few left the potential's cell as it was.", "In our tests the cohesive energies of 22 transition metals missed by 0.4 eV per atom on average, and a compound carries its elements' errors in proportion.", "The states at the Fermi level are averaged over about 0.1 eV.", "The formation energy is relative to hcp Mg, ferromagnetic fcc Co (lower in r²SCAN than its usual form) and black P (measured enthalpies usually start from red P or else from white P, which lies higher).", "Our list of phases has no other structure of this formula, so none was compared.", "r²SCAN puts the magnetic metals Cr, Fe and Co too low in energy beside many of their compounds, so one that has been made can seem unstable, most of all where that element is among its competing phases. In our tests, the formation energies of CoSb, Co₂P, Zr₂Co, HfCo₂, FeGe, FeSi and Cr₃Si lay about 0.1 to 0.2 eV per atom above measured ones, but those of Pt's alloys with Cr or Fe (CrPt₃, FePt, FePt₃ and Fe₃Pt) lay about as far below.", "r²SCAN can give a metal moments that are too large, or that the real one lacks, and can choose the wrong order."], "caution": "Some of these results are doubtful; see the notes after them.", "values": {"formation_energy_eV_per_atom": -0.328, "energy_above_hull_meV_per_atom": 138, "cohesive_energy_eV_per_atom": 3.97, "band_gap_eV": 0.0, "states_at_fermi_level_per_eV_per_atom": 0.34, "unenhanced_sommerfeld_coefficient_mJ_per_K2_per_mol_of_atoms": 0.8, "density_g_per_cm3": 5.76, "volume_Å3_per_atom": 12.48, "magnetic_order": "antiferromagnetic", "kind_of_order_is_decided_in_this_method": true, "net_moment_μB_per_formula_unit": 0.0, "dimensions_of_bonding": 3, "is_polar": false, "nearest_neighbours_Å": {"Co–P": 2.25, "Mg–P": 2.54}, "neighbours": {"Mg": "3 P (1 at 2.54, 1 at 2.59 and 1 at 2.63 Å) and 6 Co (2 at 2.61, 2 at 2.73 and 2 at 2.79 Å)", "Co": "3 P (2 at 2.25 and 1 at 2.27 Å), 4 Co (1 at 2.51, 1 at 2.58 and 2 at 2.74 Å) and 3 Mg (1 at 2.61, 1 at 2.73 and 1 at 2.79 Å)", "P": "6 Co (4 at 2.25 and 2 at 2.27 Å) and 3 Mg (1 at 2.54, 1 at 2.59 and 1 at 2.63 Å)"}, "shortest_distances_of_other_pairs_Å": {"Mg–Mg": 3.4}, "lowest_mixture_of_other_formulas": [{"formula": "Mg3P2", "space_group": "Ia-3", "share_of_atoms": 0.368, "formation_energy_eV_per_atom": -0.824, "structure_is_from": "the Materials Project"}, {"formula": "Co", "share_of_atoms": 0.324}, {"formula": "Mg2Co12P7", "space_group": "P-6", "share_of_atoms": 0.309, "formation_energy_eV_per_atom": -0.528, "structure_is_from": "the Materials Project"}], "energy_above_that_mixture_meV_per_atom": 138}, "structure": {"cell": {"a": 6.249, "b": 6.462, "c": 4.945}, "sites": [["Mg", "4c", 0.0094, 0.25, 0.1135], ["Co", "8d", 0.1705, 0.0503, 0.6159], ["P", "4c", 0.3752, 0.25, 0.8911]], "relaxed_in": "r²SCAN", "before_relaxation": {"source": "a calculated one from the Alexandria database", "space_group": "Pnma", "cell": {"a": 6.258, "b": 6.394, "c": 4.992}, "sites": [["Mg", "4c", 0.0105, 0.25, 0.1132], ["Co", "8d", 0.1727, 0.0507, 0.6193], ["P", "4c", 0.3791, 0.25, 0.8922]]}}, "notes_on_the_results": {"notes": ["Through its 3 P, Mg shares edges with 2 Co, and corners with 6 Mg (Mg–P–Mg 83 to 143°) and 14 Co. Through its 3 P, Co shares edges with 1 Mg and 2 Co, and corners with 7 Mg and 11 Co (Co–P–Co 75 to 141°).", "The relaxed crystal is itself among the listed phases, one built by analogy with a form of MgNi₂P.", "In its magnetic order, a distortion strains the crystal by up to 0.9% and shifts atoms by up to 0.03 Å, which is averaged out in the structure that is given."]}, "run_times": {"relaxation_and_ground_state": ["The learned potential PET-OMat, first guess at the structure, which DFT may not use (16 atoms): 9 s on 4 vCPUs (Intel Xeon).", "r²SCAN single point, 2 runs (16 atoms): 19 s (240 k-points, light settings) and 20 s (48 k-points, spin-polarised) on 4 vCPUs.", "r²SCAN single point, 39 runs (spin-polarised): from 10 s to 2.2 min (both of those: 16 atoms, 240 k-points, light settings) on 16 vCPUs (AMD EPYC), summing to 27 min.", "r²SCAN relaxation, 3 runs (spin-polarised): from 29 s (16 atoms, 200 k-points, 7 steps) to 72 s (32 atoms, 90 k-points, 6 steps) on 16 vCPUs (AMD EPYC), summing to 2.9 min.", "r²SCAN single point (16 atoms, 240 k-points, spin-polarised, light settings): 62 s on 16 vCPUs (AMD EPYC).", "r²SCAN single point with band energies (32 atoms, 240 k-points, bands at 186 k-points, spin-polarised): 2.2 min on 16 vCPUs (AMD EPYC).", "Together these used 8.9 vCPU-hours."]}}